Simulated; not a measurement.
{"molecule": "SiMe3(NEt2)", "what": "How (diethylamino)trimethylsilane ionises, takes up an electron and breaks into ions, in the gas", "formula": "C7H19NSi", "ligands": {"Me": "methyl", "NEt2": "diethylamido"}, "about": "Each species is calculated as one molecule in vacuum, in its lowest form found. Molecules are chosen to fill series, and some have never been made.", "series": ["The ions of MMe3(NEt2), in the gas", "The ions of Si(NEt2)X3, in the gas", "The ions of SiMe3X, in the gas", "The ions of SiMeₙ(NEt2), in the gas", "Ions by the loss of Me from MMe3(NEt2), in the gas", "Ions by the loss of X from Si(NEt2)X3, in the gas", "Ions by the loss of Me from SiMe3X, in the gas", "Ions by the loss of Me from SiMeₙ(NEt2), in the gas", "Ions by the loss of NEt2 from MMe3(NEt2), in the gas", "Ions by the loss of NEt2 from Si(NEt2)X3, in the gas", "Ions by the loss of X from SiMe3X, in the gas", "Ions by the loss of NEt2 from SiMeₙ(NEt2), in the gas"], "method": {"program": "PySCF 2.15.1, with density fitting. Our own code converges most of its orbitals, by direct minimisation, moves the atoms, and does some of its sums in a faster order.", "structures": "Relaxed in ωB97X-D3(BJ) and def2-TZVP (def2-SVP on C and H past 12 atoms), with core potentials beyond Kr, and with diffuse s and p functions for an anion. Differences of its forces gave the harmonic vibrations. Hirshfeld's charges and spins rest on spherical, spin-restricted Hartree–Fock atoms in their ground configurations, with fractional fillings.", "search": "A neutral's shapes, conformers and spins were searched with the learned potential OrbMol-v2, and then with DFT. Each ion was relaxed in its likely spins, first in def2-SVP, from the neutral's structure, from forms that the potential proposed and, with up to 8 atoms, from stretched and bent ones. It's the lowest form that any start reached, even if its bonds changed. Other isomers weren't searched for, and may lie lower.", "energies": "Differences of single points on those structures, with all electrons and scalar relativity (X2C), in x2c-TZVPPall with diffuse s, p and d functions (on H, x2c-TZVPall with a diffuse s). Each electronic state is the lowest found in ωB97X-D3(BJ), and the other methods start from it. Open shells are unrestricted, and so is a singlet where that was found to lower it. The main method is ωB97M-V, whose VV10 term is added after convergence, and B2GP-PLYP is a double hybrid. Each species has the spin that is lowest in ωB97M-V, unless all three other functionals put another lower. PBE0, and r²SCAN more so, tend to spread a hole or an extra electron too widely, which makes such ions too stable. An anion counts only if it holds its electron, in ωB97M-V and at its own structure, since the energy of one that doesn't depends on the basis.", "CCSD(T)": "On BHandHLYP's determinant of the same state, in x2c-QZVPPall with diffuse s to f functions (on H, x2c-TZVPPall with diffuse s and p). The empty orbitals are cut to the natural ones with fillings over about 10⁻⁴, and MP2 adds the rest. The valence is correlated, with the outer core of groups 1 to 12 and the filled d shell of groups 13 and 14. It isn't extrapolated to a complete basis.", "shared_terms": "Every method's value includes the same spin–orbit shift, from two-component X2C with Boettger's screening, in a split-valence basis, with 30% exact and 70% non-collinear Slater exchange, whose spin part is scaled where a transition metal's spin would otherwise change. In tests that scaling itself lowered a state by up to 0.14 eV (2% of an ionisation energy), and which states had it isn't recorded. The shift can also miss much of a degenerate level's lowering, which matters most in small radicals of heavy metals. Adiabatic values and thresholds are for 0 K, with the same unscaled zero-point energies. Vertical ones have none. An affinity is positive where the anion lies below the neutral.", "neutrals_whose_search_was_refined_in_PBE0-D3(BJ)_in_dft": ["SiMe3(NEt2)", "SiMe2(NEt2)", "CH3", "SiMe3", "NEt2"]}, "checks_against_measurements": ["On 58 measured vertical ionisation energies of main-group molecules (all closed-shell, and mostly halides, hydrides and organics), ωB97M-V is off by a mean of 0.14 eV (1.3%), which passes the limit of 3% that was set beforehand, as do its trends. It had no case like this one, so this counts as unchecked.", "On 34 measured adiabatic ionisation energies of main-group molecules (mostly small hydrides, halides and alkyls, and none of Ga, In, Sn or Zn), ωB97M-V is off by a mean of 0.16 eV (1.6%), which passes the limit of 3% that was set beforehand, as do its trends. It had no case like this one, so this counts as unchecked.", "On 16 measured thresholds of dissociative ionisation (of halomethanes, three hydrides and three carbonyls), ωB97M-V is off by a mean of 0.25 eV (2.1%), which passes the limit of 3% that was set beforehand, as do its trends. It had no case like this one, so this counts as unchecked.", "Vertical affinities and the other thresholds have no check of their own."], "check_of_the_search": "120 of these molecules, of up to 25 atoms, were drawn at random and calculated again from other starts, with twice the search. Of 63 main-group ones, 59 kept their ionisation energies and adiabatic affinity within 0.05 eV (about 0.5% of an ionisation energy), and in 1 a value changed by over 0.2 eV or only one search found the ion. Of 57 with a transition metal, 54 kept their ionisation energies and adiabatic affinity within 0.05 eV (about 0.5% of an ionisation energy), and in none a value changed by over 0.2 eV or only one search found the ion.", "check_in_a_second_code": "Psi4 1.11 repeated ωB97M-V's single points for 56 small molecules drawn at random, from its own first guess and with no search for the electronic state. Of 99 adiabatic ionisation energies and affinities, 88 agree within 0.02 eV (about 0.2% of an ionisation energy, or 1% of an affinity), and 9 differ by over 0.1 eV. In 8 of those Psi4's total energies are the higher, as they would be if it stopped in a higher state. The median difference is 0.3 meV. ", "ionisation": {"vertical_ionisation_energy": {"eV": {"ωB97M-V": 7.77, "PBE0-D3(BJ)": 7.55, "r²SCAN-D4": 7.42, "B2GP-PLYP-D3(BJ)": 7.75}, "agreement": "They agree on its sign, and span 0.35 eV (5% of ωB97M-V's).", "no_value": {"CCSD(T)": "Its run crashed, or ran out of time or memory."}, "of_which_eV": {"spin–orbit": 0.0}}, "adiabatic_ionisation_energy": {"eV": {"ωB97M-V": 7.38, "PBE0-D3(BJ)": 7.19, "r²SCAN-D4": 7.1, "B2GP-PLYP-D3(BJ)": 7.36, "CCSD(T)": 7.47}, "agreement": "They agree on its sign, and span 0.37 eV (5% of ωB97M-V's).", "of_which_eV": {"zero-point": 0.01, "spin–orbit": 0.0}}, "the_ion's_relaxation_from_the_neutral's_structure_in_ωB97M-V_eV": -0.41, "the_orbital_that_is_emptied_in_ωB97M-V": {"percent_on": {"N 2p": 69, "C 2p": 18, "H 1s": 8}, "rms_radius_Å": 1.7, "without_that_electron_it_is_a": "doublet"}}, "attachment": {"notes": ["At the neutral's structure, SiMe3(NEt2)⁻ isn't bound in these calculations, so no vertical affinity is given.", "No form of SiMe3(NEt2)⁻ was found that holds its electron and lies less than 1 eV above SiMe3(NEt2), in ωB97X-D3(BJ) and without zero-point energy."]}, "breaking": {"a_threshold_is": "The least energy that an electron has to bring, for two parts at rest in their lowest forms. An ion can appear later than that, since no barrier or rate of breaking is calculated, and attachment happens only at the molecule's resonances, which aren't calculated either. A negative threshold means that the step gives out energy. To break a bond into neutrals or an ion pair, an electron usually has to excite the molecule first, which can take several eV more than the energy given. Only the breaks that are listed were calculated, and another, such as one within a ligand or the loss of H2 or HX, may need less.", "breaks": [{"parts": [{"species": "SiMe2(NEt2)", "name": "(diethylamido)dimethylsilicon", "spins": {"SiMe2(NEt2)": "doublet", "SiMe2(NEt2)⁺": "singlet", "SiMe2(NEt2)⁻": "singlet"}, "in_ωB97M-V_eV": {"adiabatic ionisation energy": 5.19, "adiabatic electron affinity": 0.94}}, {"species": "CH3", "name": "methyl radical", "spins": {"CH3": "doublet", "CH3⁺": "singlet", "CH3⁻": "singlet"}, "in_ωB97M-V_eV": {"adiabatic ionisation energy": 9.74, "adiabatic electron affinity": 0.05}}], "thresholds": [{"bond dissociation energy at 0 K": "SiMe3(NEt2) → SiMe2(NEt2) + CH3", "eV": {"ωB97M-V": 3.95, "PBE0-D3(BJ)": 3.7, "r²SCAN-D4": 3.52, "B2GP-PLYP-D3(BJ)": 3.77, "CCSD(T)": 3.86}, "agreement": "They agree on its sign, and span 0.43 eV (11% of ωB97M-V's).", "of_which_eV": {"zero-point": -0.21, "spin–orbit": 0.0}}, {"dissociative ionisation": "e⁻ + SiMe3(NEt2) → SiMe2(NEt2)⁺ + CH3 + 2 e⁻", "eV": {"ωB97M-V": 9.14, "PBE0-D3(BJ)": 9.06, "r²SCAN-D4": 8.92, "B2GP-PLYP-D3(BJ)": 9.01, "CCSD(T)": 9.17}, "agreement": "They agree on its sign, and span 0.25 eV (3% of ωB97M-V's).", "of_which_eV": {"zero-point": -0.17, "spin–orbit": 0.0}, "dissociation_energy_of_SiMe3(NEt2)⁺_into_these_in_ωB97M-V_eV": 1.76}, {"dissociative ionisation": "e⁻ + SiMe3(NEt2) → SiMe2(NEt2) + CH3⁺ + 2 e⁻", "eV": {"ωB97M-V": 13.68, "PBE0-D3(BJ)": 13.7, "r²SCAN-D4": 13.67, "B2GP-PLYP-D3(BJ)": 13.54, "CCSD(T)": 13.66}, "agreement": "They agree on its sign, and span 0.16 eV (1% of ωB97M-V's).", "of_which_eV": {"zero-point": -0.16, "spin–orbit": 0.0}, "dissociation_energy_of_SiMe3(NEt2)⁺_into_these_in_ωB97M-V_eV": 6.3}, {"dissociative attachment": "e⁻ + SiMe3(NEt2) → SiMe2(NEt2)⁻ + CH3", "eV": {"ωB97M-V": 3.01, "PBE0-D3(BJ)": 2.97, "r²SCAN-D4": 2.83, "B2GP-PLYP-D3(BJ)": 2.99, "CCSD(T)": 2.93}, "agreement": "They agree on its sign, and span 0.18 eV (6% of ωB97M-V's).", "of_which_eV": {"zero-point": -0.3, "spin–orbit": 0.0}}, {"dissociative attachment": "e⁻ + SiMe3(NEt2) → SiMe2(NEt2) + CH3⁻", "eV": {"ωB97M-V": 3.9, "PBE0-D3(BJ)": 3.78, "r²SCAN-D4": 3.65, "B2GP-PLYP-D3(BJ)": 3.82, "CCSD(T)": 3.8}, "agreement": "They agree on its sign, and span 0.25 eV (6% of ωB97M-V's).", "of_which_eV": {"zero-point": -0.24, "spin–orbit": 0.0}}, {"ion pair": "e⁻ + SiMe3(NEt2) → SiMe2(NEt2)⁺ + CH3⁻ + e⁻", "eV": {"ωB97M-V": 9.09, "PBE0-D3(BJ)": 9.14, "r²SCAN-D4": 9.05, "B2GP-PLYP-D3(BJ)": 9.06, "CCSD(T)": 9.12}, "agreement": "They agree on its sign, and span 0.09 eV (1% of ωB97M-V's).", "of_which_eV": {"zero-point": -0.2, "spin–orbit": 0.0}}]}, {"parts": [{"species": "SiMe3", "name": "trimethylsilyl radical", "spins": {"SiMe3": "doublet", "SiMe3⁺": "singlet", "SiMe3⁻": "singlet"}, "in_ωB97M-V_eV": {"adiabatic ionisation energy": 6.05, "adiabatic electron affinity": 0.92}}, {"species": "NEt2", "name": "diethylaminyl radical", "spins": {"NEt2": "doublet", "NEt2⁺": "singlet", "NEt2⁻": "singlet"}, "in_ωB97M-V_eV": {"adiabatic ionisation energy, to NEt2⁺ (rearranged)": 5.09, "adiabatic electron affinity": 0.66}, "notes": ["NEt2⁺ has 1 stretched or broken C–H bond (1.97 Å) and 1 new N–H contact at a bonding distance (1.02 Å).", "In the search's def2-SVP, the lowest form with the neutral's bonds is a triplet 3.6 eV higher, which may not be a minimum."]}], "thresholds": [{"bond dissociation energy at 0 K": "SiMe3(NEt2) → SiMe3 + NEt2", "eV": {"ωB97M-V": 4.11, "PBE0-D3(BJ)": 3.8, "r²SCAN-D4": 3.65, "B2GP-PLYP-D3(BJ)": 4.02, "CCSD(T)": 4.1}, "agreement": "They agree on its sign, and span 0.46 eV (11% of ωB97M-V's).", "of_which_eV": {"zero-point": -0.18, "spin–orbit": 0.0}}, {"dissociative ionisation": "e⁻ + SiMe3(NEt2) → SiMe3⁺ + NEt2 + 2 e⁻", "eV": {"ωB97M-V": 10.15, "PBE0-D3(BJ)": 10.03, "r²SCAN-D4": 9.95, "B2GP-PLYP-D3(BJ)": 10.19, "CCSD(T)": 10.36}, "agreement": "They agree on its sign, and span 0.41 eV (4% of ωB97M-V's).", "of_which_eV": {"zero-point": -0.19, "spin–orbit": 0.0}, "dissociation_energy_of_SiMe3(NEt2)⁺_into_these_in_ωB97M-V_eV": 2.77}, {"dissociative ionisation": "e⁻ + SiMe3(NEt2) → SiMe3 + NEt2⁺ (rearranged) + 2 e⁻", "eV": {"ωB97M-V": 9.2, "PBE0-D3(BJ)": 8.97, "r²SCAN-D4": 8.91, "B2GP-PLYP-D3(BJ)": 9.09, "CCSD(T)": 9.22}, "agreement": "They agree on its sign, and span 0.31 eV (3% of ωB97M-V's).", "of_which_eV": {"zero-point": -0.05, "spin–orbit": 0.0}, "dissociation_energy_of_SiMe3(NEt2)⁺_into_these_in_ωB97M-V_eV": 1.82}, {"dissociative attachment": "e⁻ + SiMe3(NEt2) → SiMe3⁻ + NEt2", "eV": {"ωB97M-V": 3.18, "PBE0-D3(BJ)": 3.08, "r²SCAN-D4": 2.97, "B2GP-PLYP-D3(BJ)": 3.25, "CCSD(T)": 3.19}, "agreement": "They agree on its sign, and span 0.28 eV (9% of ωB97M-V's).", "of_which_eV": {"zero-point": -0.23, "spin–orbit": 0.0}}, {"dissociative attachment": "e⁻ + SiMe3(NEt2) → SiMe3 + NEt2⁻", "eV": {"ωB97M-V": 3.45, "PBE0-D3(BJ)": 3.22, "r²SCAN-D4": 3.05, "B2GP-PLYP-D3(BJ)": 3.35, "CCSD(T)": 3.37}, "agreement": "They agree on its sign, and span 0.40 eV (12% of ωB97M-V's).", "of_which_eV": {"zero-point": -0.26, "spin–orbit": 0.0}}, {"ion pair": "e⁻ + SiMe3(NEt2) → SiMe3⁻ + NEt2⁺ (rearranged) + e⁻", "eV": {"ωB97M-V": 8.28, "PBE0-D3(BJ)": 8.25, "r²SCAN-D4": 8.23, "B2GP-PLYP-D3(BJ)": 8.32, "CCSD(T)": 8.3}, "agreement": "They agree on its sign, and span 0.09 eV (1% of ωB97M-V's).", "of_which_eV": {"zero-point": -0.11, "spin–orbit": 0.0}}]}], "notes": ["In ωB97M-V the lowest dissociative ionisation here is e⁻ + SiMe3(NEt2) → SiMe2(NEt2)⁺ + CH3 + 2 e⁻, at 9.14 eV. Another is lower in PBE0-D3(BJ).", "In ωB97M-V the lowest dissociative attachment here is e⁻ + SiMe3(NEt2) → SiMe2(NEt2)⁻ + CH3, at 3.01 eV. It's the lowest in the other methods too."]}, "structures": [{"species": "SiMe3(NEt2)", "spin": "singlet", "in_ωB97X-D3(BJ)": {"parts": [{"part": "Si", "count": 1, "Hirshfeld_charge_e": 0.41}, {"part": "Me", "count": 2, "distances_Å": {"Si–C": 1.878}, "Hirshfeld_charge_e": -0.11}, {"part": "Me", "count": 1, "distances_Å": {"Si–C": 1.871}, "Hirshfeld_charge_e": -0.09}, {"part": "NEt2", "count": 1, "distances_Å": {"Si–N": 1.728}, "Hirshfeld_charge_e": -0.1}], "angles_degrees": {"C–Si–C": [108, 109, 110], "C–Si–N": [109, 112]}, "zero_point_energy_eV": 6.86, "atoms_Å": "Si 0.000 0.000 0.000; C -1.562 -0.384 -0.969; H -1.452 -0.113 -2.031; H -2.424 0.175 -0.570; H -1.804 -1.458 -0.924; C 1.381 -1.056 -0.699; H 1.599 -0.799 -1.748; H 2.309 -0.924 -0.120; H 1.108 -2.124 -0.671; C -0.282 -0.427 1.800; H 0.614 -0.231 2.409; H -0.521 -1.499 1.889; H -1.124 0.136 2.233; C 2.318 2.587 -1.477; C 0.840 2.206 -1.409; N 0.446 1.665 -0.114; C 0.109 2.655 0.898; C -1.326 3.178 0.803; H 2.576 3.020 -2.458; H 2.571 3.329 -0.703; H 2.949 1.700 -1.309; H 0.215 3.083 -1.663; H 0.624 1.461 -2.195; H 0.274 2.220 1.896; H 0.817 3.500 0.823; H -1.529 3.603 -0.193; H -2.048 2.363 0.971; H -1.516 3.964 1.553"}}, {"species": "SiMe3(NEt2)⁺", "spin": "doublet", "⟨S²⟩_in_ωB97M-V": 0.75, "starts_relaxed": {"by the learned potential": 32, "by DFT": 3}, "in_ωB97X-D3(BJ)": {"parts": [{"part": "Si", "count": 1, "Hirshfeld_charge_e": 0.46, "Hirshfeld_spin": 0.03}, {"part": "Me", "count": 2, "distances_Å": {"Si–C": 1.854}, "Hirshfeld_charge_e": -0.01, "Hirshfeld_spin": 0.03}, {"part": "Me", "count": 1, "distances_Å": {"Si–C": 1.849}, "Hirshfeld_charge_e": -0.01, "Hirshfeld_spin": 0.0}, {"part": "NEt2", "count": 1, "distances_Å": {"Si–N": 1.859}, "Hirshfeld_charge_e": 0.57, "Hirshfeld_spin": 0.92}], "angles_degrees": {"C–Si–C": [113, 114], "C–Si–N": [103, 105, 106]}, "zero_point_energy_eV": 6.871, "atoms_Å": "Si 0.000 0.000 0.000; C -1.542 -0.207 -1.009; H -1.389 0.045 -2.069; H -2.379 0.391 -0.620; H -1.841 -1.267 -0.963; C 1.468 -0.885 -0.699; H 1.646 -0.659 -1.761; H 2.387 -0.679 -0.130; H 1.274 -1.968 -0.627; C -0.235 -0.293 1.810; H 0.677 -0.084 2.390; H -0.470 -1.361 1.951; H -1.071 0.280 2.239; C 2.384 2.551 -1.436; C 0.866 2.306 -1.472; N 0.395 1.806 -0.195; C 0.150 2.782 0.847; C -1.341 3.164 0.864; H 2.697 2.938 -2.416; H 2.655 3.293 -0.671; H 2.931 1.619 -1.239; H 0.336 3.248 -1.689; H 0.617 1.572 -2.252; H 0.435 2.340 1.812; H 0.769 3.672 0.661; H -1.655 3.584 -0.103; H -1.977 2.298 1.099; H -1.496 3.927 1.640"}}], "run_times": ["ωB97X-D3(BJ) relaxations of a neutral species, with its vibrations, and its single points in four functionals and with spin–orbit coupling, and its ions at that structure, its Hartree–Fock orbitals and its dipole in small fields, in PySCF, 2 runs (24 to 28 atoms): 1,621 to 1,877 s each on 8 vCPUs (AMD EPYC).", "CCSD(T) in a quadruple-zeta basis, in PySCF, 7 runs (24 to 28 atoms): 992 to 11,633 s each on 32 vCPUs (AMD EPYC, Intel Xeon).", "CCSD(T) in a quadruple-zeta basis, in PySCF, with no result as it ran out of memory, 2 runs: 4,142 to 4,452 s each on 32 vCPUs (AMD EPYC).", "CCSD(T) in a quadruple-zeta basis, in PySCF, with no result as it passed its time limit: 21,604 s on 60 vCPUs (Intel Xeon).", "search over the ions' shapes, conformers and spins, with the learned potential OrbMol-v2, 5 runs (4 to 28 atoms): 24 to 223 s each on 4 vCPUs (AMD EPYC).", "ωB97X-D3(BJ) relaxations of a cation, with its vibrations, and its single points in four functionals and with spin–orbit coupling, in PySCF, 2 runs (24 to 28 atoms): 1,154 to 1,669 s each on 8 vCPUs (AMD EPYC).", "CCSD(T) in a quadruple-zeta basis, in PySCF (28 atoms): 14,881 s on 60 vCPUs (AMD EPYC).", "ωB97X-D3(BJ) relaxations of an anion, in PySCF (28 atoms): 594 s on 8 vCPUs (Intel Xeon).", "ωB97X-D3(BJ) relaxations of an anion, with its vibrations, and its single points in four functionals and with spin–orbit coupling, in PySCF (24 atoms): 990 s on 8 vCPUs (AMD EPYC).", "ωB97X-D3(BJ) relaxations of a neutral species, with its vibrations, and its single points in four functionals and with spin–orbit coupling, and its ions at that structure, its Hartree–Fock orbitals and its dipole in small fields, in PySCF, 3 runs (4 to 15 atoms): 35 to 705 s each on 4 vCPUs (AMD EPYC).", "CCSD(T) in a quadruple-zeta basis, in PySCF, 3 runs (4 atoms): 9 to 14 s each on 4 vCPUs (AMD EPYC).", "ωB97X-D3(BJ) relaxations of a cation, with its vibrations, and its single points in four functionals and with spin–orbit coupling, in PySCF, 3 runs (4 to 15 atoms): 17 to 371 s each on 4 vCPUs (AMD EPYC).", "ωB97X-D3(BJ) relaxations of an anion, with its vibrations, and its single points in four functionals and with spin–orbit coupling, in PySCF, 3 runs (4 to 15 atoms): 29 to 432 s each on 4 vCPUs (AMD EPYC).", "CCSD(T) in a quadruple-zeta basis, in PySCF, 9 runs (13 to 15 atoms): 74 to 854 s each on 8 vCPUs (AMD EPYC, Intel Xeon)."]}